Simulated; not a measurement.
{"formula": "YScGe", "space_group": "I4/mmm", "property": "relaxed structure and formation energy", "method": {"name": "r²SCAN", "program": "dft", "known_error": "On alloys and other crystals with few anions or none in our tests, it missed measured formation enthalpies by 0.05 eV per atom and volumes by 1.5% on average. Its competing phases and elements may have used any of our builds. Put on one zero, their energies agreed within 0.13 meV per atom in nine of ten, but about one magnetic run in fifty ended in another state."}, "notes": ["A learned potential took the relaxation's first steps, and DFT finished it. No distortion of lower symmetry was looked for, except any that an order of spins or orbitals brings, so the crystal may be unstable against one.", "The hull is built from a list of measured and predicted phases of these elements, in the same method. Most of those were relaxed by a learned potential and then loosely by DFT, which in a few left the potential's cell as it was.", "In our tests the cohesive energies of 22 transition metals missed by 0.4 eV per atom on average, and a compound carries its elements' errors in proportion.", "The states at the Fermi level are averaged over about 0.1 eV.", "The formation energy is relative to hcp Y (ferromagnetic in r²SCAN, unlike the real metal; the moments lower that metal by about 40 meV per Y atom), hcp Sc (ferromagnetic in r²SCAN, unlike the real metal; the moments lower that metal by about 40 meV per Sc atom) and diamond Ge.", "Our list of phases has no other structure of this formula, so none was compared.", "r²SCAN can give a metal moments that are too large, or that the real one lacks, and can choose the wrong order."], "structure": {"cell": {"a": 4.239, "c": 15.534}, "sites": [["Y", "4e", 0, 0, 0.1775], ["Sc", "4c", 0, 0.5, 0], ["Ge", "4e", 0, 0, 0.3728]], "relaxed_in": "r²SCAN", "before_relaxation": {"source": "a calculated one from the Open Quantum Materials Database", "space_group": "I4/mmm", "cell": {"a": 4.241, "c": 15.537}, "sites": [["Y", "4e", 0, 0, 0.1768], ["Sc", "4c", 0, 0.5, 0], ["Ge", "4e", 0, 0, 0.3718]]}}, "values": {"formation_energy_eV_per_atom": -0.852, "energy_above_hull_meV_per_atom": 0, "cohesive_energy_eV_per_atom": 4.86, "band_gap_eV": 0.0, "states_at_fermi_level_per_eV_per_atom": 0.53, "unenhanced_sommerfeld_coefficient_mJ_per_K2_per_mol_of_atoms": 1.26, "density_g_per_cm3": 4.91, "volume_Å3_per_atom": 23.26, "magnetic_order": "ferromagnetic", "kind_of_order_is_decided_in_this_method": true, "net_moment_μB_per_formula_unit": 0.86, "dimensions_of_bonding": 3, "is_polar": false, "nearest_neighbours_Å": {"Sc–Ge": 2.9, "Y–Ge": 3.03}, "neighbours": {"Y": "5 Ge (1 at 3.03 and 4 at 3.10 Å), 4 Sc at 3.48 Å and 4 Y at 3.75 Å", "Sc": "4 Ge at 2.90 Å, 4 Sc at 3.00 Å and 4 Y at 3.48 Å", "Ge": "4 Sc at 2.90 Å and 5 Y (1 at 3.03 and 4 at 3.10 Å)"}, "shortest_distances_of_other_pairs_Å": {"Ge–Ge": 3.95}, "lowest_mixture_of_other_formulas": [{"formula": "Y5Ge3", "space_group": "P6_3/mcm", "share_of_atoms": 0.533, "formation_energy_eV_per_atom": -0.927, "structure_is_from": "the Materials Project"}, {"formula": "Sc5Ge3", "space_group": "P6_3/mcm", "share_of_atoms": 0.356, "formation_energy_eV_per_atom": -0.919, "structure_is_from": "the Materials Project"}, {"formula": "Sc", "share_of_atoms": 0.111}], "energy_above_that_mixture_meV_per_atom": -31}, "notes_on_the_results": {"notes": ["The relaxed crystal is itself among the listed phases, one built by analogy with a form of TbScGe."]}, "run_times": {"relaxation_and_ground_state": ["The learned potential PET-MAD, first guess at the structure, which DFT may not use (6 atoms): 14 s on 4 vCPUs (AMD EPYC).", "r²SCAN single point, 13 runs: from 8 s (6 atoms, 243 k-points, light settings) to 37 s (12 atoms, 144 k-points, spin-polarised, light settings) on 4 vCPUs, summing to 4.1 min.", "r²SCAN single point, 3 runs (12 atoms, spin-polarised): from 11 s to 23 s (both of those: 144 k-points, light settings) on 16 vCPUs (AMD EPYC), summing to 56 s.", "r²SCAN relaxation (6 atoms, 288 k-points, spin-polarised, 5 steps): 12 s on 16 vCPUs (AMD EPYC).", "r²SCAN single point with band energies (6 atoms, 784 k-points, bands at 172 k-points, spin-polarised): 15 s on 16 vCPUs (AMD EPYC).", "Together these used 39 vCPU-minutes."]}}